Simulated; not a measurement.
{"formula": "Na3TeCl7", "space_group": "Cm", "property": "band gap", "method": {"name": "HSE06, without phonons or spin–orbit coupling, but for the values that name the coupling", "program": "dft", "known_error": "In our tests on 150 semiconductors to which it gave 1 to 4 eV, HSE06 missed the measured gap by 0.3 eV on average, and was up to about 1 eV too narrow in ionic ones."}, "notes": ["The change that spin–orbit coupling makes to the gap is from HSE06 made self-consistent with it.", "In our tests on 16 gaps under 4 eV, HSE06 with the coupling was 0.2 eV narrower than measured on average, and it can be 1 eV narrower in an ionic crystal.", "Coordinates of k are in the reciprocal axes of the conventional cell."], "caution": "The crystal's structure or ground state is in some doubt; see the notes after the results.", "values": {"band_gap_eV": 3.68, "gap_type": "indirect", "valence_top_at": "zone-boundary point k = (1, 0, 0)", "conduction_bottom_at": "zone-boundary point k = (0, 0, 0.5)", "least_direct_gap_eV": 3.85, "least_direct_gap_at": "zone-boundary point k = (1, 0, 0)", "band_gap_with_spin_orbit_eV": 3.38, "least_direct_gap_with_spin_orbit_eV": 3.55}, "structure": {"cell": {"a": 9.919, "b": 9.679, "c": 6.362, "beta": 100.92}, "sites": [["Na", "2a", 0, 0, 0], ["Na", "4b", 0.2051, 0.241, 0.539], ["Te", "2a", 0.6146, 0, -0.0309], ["Cl", "2a", 0.115, 0, 0.4075], ["Cl", "2a", 0.4753, 0, 0.2442], ["Cl", "2a", 0.7759, 0, 0.6755], ["Cl", "4b", -0.0165, 0.2891, 0.7563], ["Cl", "4b", 0.2757, 0.3203, 0.1521]], "relaxed_in": "r²SCAN+rVV10", "starting_structure": "a calculated one from the Alexandria database"}, "ground_state": {"method": "r²SCAN+rVV10", "program": "dft", "energy_above_hull_meV_per_atom": 72, "band_gap_eV": 3.13, "band_gap_with_spin_orbit_eV": 2.84, "magnetic_order": "none"}, "notes_on_the_results": {"notes": ["The remaining notes are on the crystal's structure and ground state.", "The crystal's relaxation moved far from the starting structure."]}, "run_times": {"this_property": ["HSE06 single point with band energies, 2 runs (11 atoms): 12 s (12 k-points, bands at 3 k-points) and 42 s (3×3×3 k-mesh, bands at 6 k-points) on 16 vCPUs (Intel Xeon).", "HSE06+SOC single point with band energies (11 atoms, 12 k-points, bands at 3 k-points): 1.8 min on 16 vCPUs (Intel Xeon).", "Together these used 43 vCPU-minutes."]}}